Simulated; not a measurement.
{"formula": "Ni3Ir", "space_group": "R-3m", "property": "magnetocrystalline anisotropy and orbital moments", "method": {"name": "r²SCAN with spin–orbit coupling, by second variation with a local stand-in for r²SCAN's exchange–correlation kernel in the spins' response", "program": "dft", "known_error": "On 20 ferromagnetic metals in our tests, given their measured structures and orders, it had the measured easy direction for 15 and the anisotropy constant within a factor of two for 10, but another order can reverse its sign."}, "notes": ["Orbital moments are means over a site's atoms, within atomic spheres, in second variation, and positive where parallel to the atom's spin.", "The anisotropy field is 2K/M, the magnetic hardness is √(K/μ₀M²), and the bound on the energy product is for a coercivity as large as that field.", "With so heavy an element, second variation can be a third off a self-consistent result.", "The finest k-mesh has 21,168 points, with 40 empty bands and a smearing of 0.1 eV.", "The anisotropy is for 0 K, and includes the dipolar energy. We haven't tested the orbital moments against measurements.", "An element's sites are numbered as they come in the structure.", "The remaining notes are on the crystal's structure and ground state.", "r²SCAN can give a metal moments that are too large, or that the real one lacks, and can choose the wrong order."], "caution": "Some of these results are doubtful; see the notes after them.", "structure": {"cell": {"a": 2.591, "c": 24.456}, "sites": [["Ni", "3a", 0, 0, 0], ["Ni", "6c", 0, 0, 0.2534], ["Ir", "3b", 0, 0, 0.5]], "relaxed_in": "r²SCAN", "starting_structure": "a calculated one from the Alexandria database"}, "values": {"anisotropy_constant_MJ_per_m3": 5.05, "anisotropy_energy_meV_per_magnetic_atom": 0.5, "easy_axis": "c", "direction_is_clear_of_the_k_point_error": true, "anisotropy_field_T": 18, "magnetic_hardness_parameter": 3.58, "bound_on_the_energy_product_kJ_per_m3": 99, "spin_magnetisation_T": 0.7, "orbital_moments_μB": {"spins along c": {"Ni1": 0.06, "Ni2": 0.06, "Ir": 0.0}, "spins along a": {"Ni1": 0.053, "Ni2": 0.036, "Ir": 0.062}}}, "ground_state": {"method": "r²SCAN", "program": "dft", "energy_above_hull_meV_per_atom": 73, "magnetic_order": "ferromagnetic"}, "notes_on_the_results": {"notes": ["Spin–orbit coupling is added to the collinear state by second variation. In r²SCAN the spin moments within atomic spheres are Ni1 0.86, Ni2 0.89, Ir 0.43 μB. The magnetic atoms are taken to be those of Ni1 and Ni2.", "The easy axis is c. Spins at right angles to it, along a, cost 0.50 meV per magnetic atom more, so K = 5.05 MJ/m³, to within about 0.89 from the k-points and their smearing.", "In meV per magnetic atom, the energy along a less that along c is made of +0.50 from spin–orbit coupling in second variation and +0.00 from the dipolar fields of every atom's moment (without a sample's shape). Half the change in each element's spin–orbit energy is Ni +0.07, Ir +0.67. That splits what two elements cause together equally between them, and would add up to the first part if second order were exact. Here the shares add up to +0.74, which is far from it, so they are at best a rough guide to which element causes the anisotropy.", "The remaining notes are on the crystal's structure and ground state.", "Another structure of this formula, one from Alexandria in space group Pnma, lies 58 meV per atom below the crystal."]}, "run_times": {"this_property": ["r²SCAN single point with force-theorem magnetic anisotropy (4 atoms, 784 k-points, spin-polarised): 40 s on 4 vCPUs (Intel Xeon).", "r²SCAN single point with force-theorem magnetic anisotropy, 2 runs (4 atoms, 784 k-points, spin-polarised): 32 s (6,272-point k-mesh for the non-self-consistent bands) and 89 s (21,168-point k-mesh for the non-self-consistent bands) on 16 vCPUs (Intel Xeon).", "pymatgen, Ewald sums of magnetic dipoles: 1 s on 4 vCPUs (AMD EPYC).", "Together these used 35 vCPU-minutes."]}}